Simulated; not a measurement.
{"subject": "Segregation of P in place of Al to the Σ3 (112)[1-10] symmetric tilt boundary of RuAl (CsCl type)", "series": ["Guests in place of Al at the Σ3 (112)[1-10] symmetric tilt boundary of RuAl (CsCl type), in which the guest changes", "P in place of Al at the grain boundaries of RuAl (CsCl type), in which the boundary changes"], "method": "Plane-wave PAW r²SCAN in our DFT code, at a cutoff of 450 eV, with no spin–orbit coupling, zero-point energy or entropy. The periodic cell has 176 sites and one guest for every 0.87 nm² of the boundary, 9.9 Å from its images. Its size is fixed, and its second boundary, whose atoms are held, is 13.5 Å away. The learned potential PET-MAD proposed forms at the boundary from 30 starts. r²SCAN relaxed 3 of those forms, mostly the likeliest to be lowest. The perfect crystal, in a cell of 128 sites, was searched likewise. Throughout, the perfect crystal included, the guest replaces one Al atom. It may prefer another sort of site, which isn't compared here. A guest beside a vacancy wasn't tried, and a large one may lie lower there. Relaxations ran to 0.015 eV/Å, looser than the program's default, on 4 k-points with a Gaussian smearing of 0.25 eV. Each energy is a single point on 24 k-points, at a smearing of 0.15 eV, with a search for lower electronic states, extrapolated to no smearing. In those the program solves a few k-points and interpolates to the rest, which isn't its default, and the search's trials take a coarser mesh. The other cells' meshes are about as dense. The other methods are such single points on r²SCAN's lowest structures, scaled to their own volume of RuAl: PBEsol (360 eV, lengths × 0.9975) and RPBE (360 eV, lengths × 1.0131). Neighbours are an element's atoms up to 1.25 times as far as its nearest. A segregation energy is a form's energy less that of the guest's lowest form in the perfect crystal, so a negative one means that the boundary binds it. Whether the guest would dissolve or precipitate isn't tested.", "known_errors": "In our tests on 6 cases in conducting compounds, twice the area moved the lowest segregation energy by 0.03 eV on average (3% of the mean size, and at most 0.05 eV), and the change in the work of separation by 0.02 eV on average (2% of the mean size, and at most 0.03 eV). Harder searches on other potentials found a form over 0.05 eV lower, in the bulk or at the boundary, in 1 of 20 random cases, and on the faces in 1 of 20. The wider cells were of NiAl, RuAl and TiN, the searches were in those, ZrN and TaN, and neither had a silicide or an antisite.", "lab_check": "Too few measurements could be compared to pass or fail our segregation energies in conducting compounds. Against the only one, a loosely measured free energy in NiAl, r²SCAN bound the guest too strongly, by 438% of the measured size.", "clean_boundary": {"method": "r²SCAN", "crystal": "CsCl type", "sigma": 3, "disorientation_deg": 60.0, "energy_J_m2": 0.633, "excess_volume_A": 0.14, "work_of_separation_J_m2": 4.86, "roomiest_hole_radius_A": 1.87, "roomiest_hole_radius_in_the_bulk_A": 1.67, "repeat_in_coincidence_cells": 1, "found_by": "A search of 1,492 trials on interatomic potentials, ranked by the learned PET-MAD, varied the grains' slide, the boundary's number of atoms and its repeat, at the crystal's composition. r²SCAN relaxed the lowest candidates, and this is the lowest of those that ended soundly, or the simplest that ties with it."}, "doubts": ["Some of these results are doubtful; see the notes after them."], "in_the_perfect_crystal": [{"form": "in place of Al", "r²SCAN": {"site_without_the_guest": {"neighbours": "8 Ru at a mean 2.58 Å and 6 Al at a mean 2.98 Å", "Voronoi_volume_A3": 13.3}, "guest_to_neighbours_A": {"Ru": [2.48, 2.48, 2.48, 2.48, 2.48, 2.48, 2.48, 2.48], "Al": [3.07, 3.07, 3.07, 3.07, 3.07, 3.07]}, "guest_Voronoi_volume_A3": 12.3, "largest_move_of_the_host_A": 0.1, "guest_Bader_charge_e": -0.27}}], "at_the_boundary": [{"form": "in place of Al, 1.4 Å from the plane", "such_places_per_nm2": 9.18, "r²SCAN": {"site_without_the_guest": {"neighbours": "7 Ru at a mean 2.59 Å and 6 Al at a mean 2.92 Å", "Voronoi_volume_A3": 13.7}, "guest_to_neighbours_A": {"Ru": [2.37, 2.41, 2.41, 2.41, 2.53, 2.62, 2.62], "Al": [2.77, 2.95, 2.95, 2.98, 3.16, 3.16]}, "guest_Voronoi_volume_A3": 12.7, "largest_move_of_the_host_A": 0.15, "guest_Bader_charge_e": -0.39, "segregation_energy_eV": 0.06}}, {"form": "in place of Al, 2.5 Å from the plane (the tightest site)", "such_places_per_nm2": 9.18, "r²SCAN": {"site_without_the_guest": {"neighbours": "8 Ru at a mean 2.59 Å and 6 Al at a mean 3.00 Å", "Voronoi_volume_A3": 13.4}, "guest_to_neighbours_A": {"Ru": [2.46, 2.46, 2.46, 2.47, 2.47, 2.48, 2.51, 2.57], "Al": [2.99, 3.04, 3.04, 3.09, 3.09, 3.24]}, "guest_Voronoi_volume_A3": 12.3, "largest_move_of_the_host_A": 0.16, "guest_Bader_charge_e": -0.27, "segregation_energy_eV": 0.14}}, {"form": "in place of Al, on the plane (the roomiest site)", "such_places_per_nm2": 4.59, "r²SCAN": {"site_without_the_guest": {"neighbours": "8 Ru at a mean 2.61 Å and 6 Al at a mean 3.04 Å", "Voronoi_volume_A3": 13.8}, "guest_to_neighbours_A": {"Ru": [2.42, 2.47, 2.47, 2.52, 2.55, 2.56, 2.56, 2.56], "Al": [3.11, 3.12, 3.12, 3.12, 3.13, 3.13]}, "guest_Voronoi_volume_A3": 13.0, "largest_move_of_the_host_A": 0.18, "guest_Bader_charge_e": -0.29, "segregation_energy_eV": 0.41}}], "lowest_form": {"segregation_energy_eV": {"r²SCAN": 0.06, "PBEsol": 0.06, "RPBE": 0.01}, "agreement": "In r²SCAN and PBEsol the guest prefers the bulk. In RPBE the value is within 0.05 eV of zero. They span 0.05 eV, or 83% of the largest.", "second_code": "On the same structures and the relaxations' k-points, VASP's r²SCAN differs from our DFT code's by -0.005 eV, or 8.3% of the value."}, "cohesion": {"method": "The cell is parted at the weakest cut that was found for the clean boundary (others may be as weak) by 13 Å of vacuum, with a dipole correction, and relaxed. The change in the work of separation is the guest's energy on the faces less that in its lowest form at the boundary (Rice and Wang's measure), so a positive one strengthens it and a negative one embrittles it. This is ideal brittle parting, with no plasticity, and it matters only as far as the guest gathers there. r²SCAN relaxed 3 of the potential's forms on the faces.", "lab_check": "Too few measurements could be compared to pass or fail our changes to cohesion in conducting compounds. r²SCAN had the right sign for 0 of 2 guests that mechanical tests find to strengthen NiAl's boundaries, or for 2 of 2 with the guest left where the cut finds it. No other compound was checked.", "doubts": ["Some of these results are doubtful; see the notes after them."], "with_the_guest_in_its_lowest_form_on_or_just_under_either_face": {"form": "in place of Al, 0.2 Å beneath the outermost plane of a face that ends in Al and Ru", "r²SCAN": {"site_without_the_guest": {"neighbours": "5 Ru at a mean 2.56 Å and 3 Al at a mean 2.90 Å"}, "guest_to_neighbours_A": {"Ru": [2.32, 2.38, 2.38, 2.42, 2.45], "Al": [2.8, 2.94, 2.94]}, "largest_move_of_the_host_A": 0.31, "guest_Bader_charge_e": -0.35, "change_in_work_function_eV": -0.06, "segregation_energy_eV": -0.89}, "change_in_work_of_separation_eV_per_guest": {"r²SCAN": -0.95, "PBEsol": -0.79, "RPBE": -0.97}, "at_this_coverage": {"r²SCAN": {"J_m2": -0.17, "percent_of_the_clean_work": -3.6}}, "agreement": "The methods agree on the sign. In r²SCAN, PBEsol and RPBE it lowers the work of separation of the boundary. They span 0.18 eV, or 19% of the largest."}, "with_the_guest_left_where_that_cut_finds_it": "the same form", "notes_on_the_results": {"doubts": ["In r²SCAN, on the faces, the cell without the guest is magnetic, which may be an artefact."]}}, "structure": {"about": "The lowest form at the boundary, relaxed in r²SCAN, in Å, from the guest outwards. The boundary is normal to z.", "cell": [[8.437, 5.167, 0.0], [-8.437, 5.167, 0.0], [0.0, 0.0, 27.069]], "atoms": "P 0.00 0.00 0.00; Ru 0.00 -0.80 -2.23; Ru 2.02 0.91 -0.96; Ru -2.02 0.91 -0.96; Ru 0.00 -2.41 0.15; Ru 0.00 2.52 0.18; Ru 2.04 -0.83 1.40; Ru -2.05 -0.83 1.40; Al 0.00 0.12 2.77; Al 2.16 -1.69 -1.10; Al -2.16 -1.69 -1.10; Al 0.00 1.79 -2.38; Al 2.16 1.75 1.49; Al -2.17 1.75 1.49; Ru 0.00 -2.47 2.72; Ru 0.00 2.71 2.69; Al 2.11 0.06 -3.47; Al -2.11 0.06 -3.47; Al 0.00 -3.41 -2.29; Al 4.21 0.05 0.08; Al -4.21 0.05 0.08; Al 2.10 3.51 -1.06; Al -2.10 3.50 -1.06; Al 2.08 -3.44 1.43; Al -2.08 -3.44 1.43; Ru 2.11 0.97 3.90; Ru -2.11 0.97 3.90; Al 2.10 -1.60 3.95; Al -2.10 -1.60 3.95; Ru 2.10 -2.53 -3.49; Ru -2.11 -2.53 -3.49; Ru 0.00 0.88 -4.74; Ru 2.12 2.63 -3.48; Ru -2.12 2.63 -3.48; Ru 4.22 -0.82 -2.29; Ru -4.22 -0.82 -2.29; Ru 0.00 4.34 -2.27; Ru 4.22 -2.52 0.17; Ru -4.23 -2.52 0.17; Al 0.00 -1.70 -4.72; Al 4.21 0.09 2.79; Al -4.21 0.09 2.79; Al 4.21 1.74 -2.29; Al -4.21 1.74 -2.29; Al 0.00 -5.13 0.10; Ru 0.00 -0.79 5.17; Al 0.00 1.79 5.18; Ru 4.18 -2.47 2.71; Ru -4.19 -2.47 2.71; Al 2.12 3.55 3.96; Al -2.12 3.55 3.96; Al 0.00 -5.07 2.81; Al 0.00 3.47 -4.72; Al 0.00 -3.38 5.18; Ru 2.11 -0.80 -5.92; Ru -2.11 -0.80 -5.92; Ru 0.00 -4.28 -4.72; Ru 4.22 0.89 -4.72; Ru -4.22 0.89 -4.72; Ru 6.33 0.93 -1.01; Ru -6.33 0.93 -1.01; Al 2.11 1.78 -5.92; Al -2.11 1.78 -5.92; Ru 6.33 -0.85 1.45; Al 4.21 -1.69 -4.73; Ru -6.34 -0.85 1.45; Al -4.22 -1.69 -4.73; Al 2.10 0.09 6.36; Al -2.11 0.08 6.36; Ru 4.21 -0.79 5.18; Ru -4.22 -0.79 5.18; Ru 0.00 4.37 5.18; Al -4.21 1.78 5.18; Al 4.21 1.78 5.18; Al 2.11 -3.39 -5.92; Al -2.11 -3.39 -5.92; Ru 2.11 -2.50 6.37; Ru -2.11 -2.51 6.37; Al 0.00 0.03 -7.18; Ru 2.11 2.66 6.37; Ru -2.11 2.66 6.37; Al 6.33 0.06 -3.47; Al -6.33 0.06 -3.47; Ru 6.32 0.98 3.89; Ru -6.32 0.98 3.89; Ru 0.00 -2.54 -7.16; Ru 0.00 2.62 -7.16; Ru 0.00 0.92 7.61; Al 0.00 -1.67 7.61; Al 4.22 0.03 -7.17; Al -4.22 0.03 -7.17; Al 0.00 3.50 7.61; Ru 2.11 0.92 -8.35; Ru -2.11 0.92 -8.35; Ru 4.22 -2.54 -7.16; Ru -4.22 -2.54 -7.16; Ru 6.32 -0.80 -5.92; Ru -6.33 -0.80 -5.92; Ru 0.00 -4.25 7.61; Ru 4.22 0.92 7.61; Ru -4.22 0.92 7.61; Al 2.11 -1.66 -8.34; Al -2.11 -1.66 -8.34; Al 0.00 -5.14 -7.16; Al 4.22 -1.67 7.61; Al -4.22 -1.67 7.61; Al 6.33 0.09 6.36; Al -6.33 0.09 6.36; Ru 2.11 -0.78 8.81; Ru -2.11 -0.78 8.81; Al 2.11 1.80 8.81; Al -2.11 1.80 8.81; Al 2.10 3.51 -8.34; Al -2.11 3.51 -8.34; Al 2.11 -3.36 8.80; Al -2.11 -3.36 8.80; Ru 0.00 -0.86 -9.64; Al 0.00 1.73 -9.57; Al 0.00 0.05 10.05; Al 0.00 -3.43 -9.57; Ru 0.00 -2.53 10.04; Ru 0.00 2.64 10.04; Ru 6.33 0.92 -8.35; Ru -6.33 0.92 -8.35; Ru 4.22 -0.85 -9.63; Ru -4.22 -0.85 -9.63; Ru 0.00 4.31 -9.63; Al 4.22 1.73 -9.57; Al -4.22 1.73 -9.57; Ru 6.33 -0.78 8.81; Ru -6.33 -0.78 8.81; Al 4.22 0.05 10.05; Al -4.22 0.05 10.05; Al 2.11 0.04 -10.73; Al -2.11 0.04 -10.73; Ru 4.21 -2.53 10.05; Ru -4.22 -2.53 10.04; Al 0.00 -5.12 10.05; Ru 2.11 -2.56 -10.84; Ru -2.11 -2.56 -10.84; Ru 2.11 2.61 -10.84; Ru -2.11 2.61 -10.84; Ru 2.11 0.93 11.24; Ru -2.11 0.93 11.24; Al 2.10 -1.65 11.23; Al -2.11 -1.65 11.23; Al 2.10 3.52 11.23; Al -2.11 3.52 11.23; Ru 0.00 0.99 -12.09; Al 0.00 -1.58 -12.09; Al 6.33 0.04 -10.73; Al -6.33 0.04 -10.73; Ru 0.00 -0.85 12.52; Al 0.00 1.74 12.46; Al 0.00 3.59 -12.09; Ru 0.00 -4.18 -12.09; Ru 4.22 0.99 -12.09; Ru -4.22 0.99 -12.09; Al 4.22 -1.58 -12.09; Al -4.22 -1.58 -12.09; Al 0.00 -3.43 12.46; Ru 6.33 0.93 11.24; Ru -6.33 0.93 11.24; Ru 4.22 -0.85 12.52; Ru -4.22 -0.85 12.52; Ru 0.00 4.32 12.52; Al 4.22 1.74 12.46; Al -4.22 1.74 12.46; Al 2.11 0.04 -13.45; Al -2.11 0.04 -13.45; Ru 2.11 -2.56 -13.35; Ru -2.11 -2.56 -13.35; Ru 2.11 2.61 -13.35; Ru -2.11 2.61 -13.35; Al 6.33 0.04 -13.45; Al -6.33 0.04 -13.45"}, "notes_on_the_results": {"doubts": ["In r²SCAN, at the boundary, the cell without the guest is magnetic, which may be an artefact."]}, "run_times": ["relaxations with the learned potential PET-MAD, which propose the guest's sites, 3 runs (128 to 176 atoms): 49 to 176 s each on 16 vCPUs (AMD EPYC).", "r²SCAN relaxation in our DFT code, 7 runs (128 to 176 atoms): 93 to 285 s each on 8 vCPUs (AMD EPYC).", "r²SCAN single point, with a search for lower electronic states, in our DFT code (128 atoms): 162 s on 16 vCPUs (AMD EPYC).", "r²SCAN single point, with a search for lower electronic states, in our DFT code, 5 runs (128 to 176 atoms): 39 to 101 s each on one H200.", "PBEsol stresses of the perfect crystal, for its lattice, in our DFT code (2 atoms): 5 s on 16 vCPUs (AMD EPYC).", "PBEsol single point, with a search for lower electronic states, in our DFT code, 6 runs (128 to 176 atoms): 17 to 34 s each on one H200.", "RPBE stresses of the perfect crystal, for its lattice, in our DFT code (2 atoms): 5 s on 16 vCPUs (AMD EPYC).", "RPBE single point, with a search for lower electronic states, in our DFT code, 4 runs (128 to 176 atoms): 22 to 44 s each on one H200.", "RPBE single point, with a search for lower electronic states, in our DFT code, 2 runs (128 to 176 atoms): 21 to 40 s each on one H100.", "r²SCAN single point, with a search for lower electronic states, in our DFT code, 2 runs (176 atoms): 82 to 93 s each on one H100.", "r²SCAN relaxation in our DFT code, 5 runs (176 atoms): 25 to 52 s each on one H200.", "r²SCAN relaxation in our DFT code (176 atoms): 75 s on one H100."]}